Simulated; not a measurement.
{"formula": "GaTi4N3", "space_group": "P6_3/mmc", "property": "relaxed structure and formation energy", "method": {"name": "r²SCAN", "program": "dft", "known_error": "On compounds other than oxides and halides in our tests, it missed measured formation enthalpies by 0.06 eV per atom and volumes by 1.6% on average. Its competing phases and elements may have used any of our builds. Put on one zero, their energies agreed within 0.13 meV per atom in nine of ten, but about one magnetic run in fifty ended in another state."}, "notes": ["A learned potential took the relaxation's first steps, and DFT finished it. No distortion of lower symmetry was looked for, except any that an order of spins or orbitals brings, so the crystal may be unstable against one.", "The hull is built from a list of measured and predicted phases of these elements, in the same method. Most of those were relaxed by a learned potential and then loosely by DFT, which in a few left the potential's cell as it was.", "In our tests the cohesive energies of 22 transition metals missed by 0.4 eV per atom on average, and a compound carries its elements' errors in proportion.", "The states at the Fermi level are averaged over about 0.1 eV.", "A label such as Ti1 counts that element's sites, in the structure's order.", "The formation energy is relative to α-Ga, ω-Ti (lower in r²SCAN than its usual form) and N₂ molecules.", "Our list of phases has no other structure of this formula, so none was compared."], "caution": "Some of these results are doubtful; see the notes after them.", "values": {"formation_energy_eV_per_atom": -1.653, "energy_above_hull_meV_per_atom": 0, "cohesive_energy_eV_per_atom": 6.15, "band_gap_eV": 0.0, "states_at_fermi_level_per_eV_per_atom": 0.17, "unenhanced_sommerfeld_coefficient_mJ_per_K2_per_mol_of_atoms": 0.41, "density_g_per_cm3": 5.64, "volume_Å3_per_atom": 11.16, "magnetic_order": "none", "dimensions_of_bonding": 3, "is_polar": false, "nearest_neighbours_Å": {"Ti–N": 2.07, "Ga–Ti": 2.77}, "neighbours": {"Ga": "6 Ti at 2.77 Å and 6 Ga at 2.99 Å [anticuboctahedron]", "Ti1": "3 N at 2.07 Å, 3 Ga at 2.77 Å and 9 Ti (3 at 2.91 and 6 at 2.99 Å)", "Ti2": "6 N (3 at 2.10 and 3 at 2.14 Å) and 12 Ti (3 at 2.91, 6 at 2.99 and 3 at 3.05 Å) [TiN₆ octahedron]", "N1": "6 Ti at 2.14 Å", "N2": "6 Ti (3 at 2.07 and 3 at 2.10 Å)"}, "lowest_mixture_of_other_formulas": [{"formula": "TiN", "space_group": "Fm-3m", "share_of_atoms": 0.5, "formation_energy_eV_per_atom": -1.943, "structure_is_from": "the Materials Project"}, {"formula": "Ti2GaN", "space_group": "P6_3/mmc", "share_of_atoms": 0.5, "formation_energy_eV_per_atom": -1.325, "structure_is_from": "the Materials Project"}], "energy_above_that_mixture_meV_per_atom": -19}, "structure": {"cell": {"a": 2.988, "c": 23.089}, "sites": [["Ga", "2c", "1/3", "2/3", 0.25], ["Ti", "4e", 0, 0, 0.156], ["Ti", "4f", "1/3", "2/3", 0.0545], ["N", "2a", 0, 0, 0], ["N", "4f", "1/3", "2/3", 0.6066]], "relaxed_in": "r²SCAN", "before_relaxation": {"source": "a calculated one, made by putting other elements into a structure from the Materials Project or the Crystallography Open Database and relaxing it with the learned potential PET-OMat", "space_group": "P6_3/mmc", "cell": {"a": 3.011, "c": 23.18}, "sites": [["Ga", "2c", "1/3", "2/3", 0.25], ["Ti", "4e", 0, 0, 0.1553], ["Ti", "4f", "1/3", "2/3", 0.054], ["N", "2a", 0, 0, 0], ["N", "4f", "1/3", "2/3", 0.6066]]}}, "notes_on_the_results": {"notes": ["Through its 3 N, Ti1 shares edges with 3 Ti, and corners with 9 Ti (Ti–N–Ti 93 to 179°). Through its 6 N, Ti2 shares edges with 12 Ti, and corners with 6 Ti (Ti–N–Ti 179 to 180°). That count leaves out Ga.", "The relaxed crystal is itself among the listed phases, one built by analogy with a form of AlTi₄N₃.", "No lower state came from starting with parallel spins.", "It has no gap, as the valence and conduction bands overlap, by at least 0.38 eV.", "Its bands, in r²SCAN, touch or overlap only slightly, and that functional can close a real gap."]}, "run_times": {"relaxation_and_ground_state": ["The learned potential PET-MAD, first guess at the structure, which DFT may not use (16 atoms): 12 s on 4 vCPUs (AMD EPYC).", "r²SCAN single point, 4 runs (16 atoms): from 12 s (288 k-points, light settings) to 20 s (288 k-points, spin-polarised, light settings) on 4 vCPUs (AMD EPYC), summing to 67 s.", "r²SCAN single point (16 atoms, 867 k-points): 9 s on 16 vCPUs (AMD EPYC).", "r²SCAN relaxation (16 atoms, 294 k-points, 5 steps): 9 s on 16 vCPUs (AMD EPYC).", "r²SCAN single point with band energies, 2 runs (16 atoms, 338 k-points): 14 s (bands at 122 k-points) and 15 s (bands at 363 k-points) on 16 vCPUs (AMD EPYC).", "r²SCAN single point with band energies, 2 runs (16 atoms, 338 k-points): 14 s (bands at 10 k-points) and 20 s (bands at 18 k-points) on 4 vCPUs (AMD EPYC).", "Together these used 20 vCPU-minutes."]}}